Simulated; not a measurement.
{"formula": "LuPS4", "space_group": "P2_1/c", "property": "band gap under pressure", "method": {"name": "r²SCAN+rVV10, from cells of slightly less and more volume with the shape and atoms relaxed, at 0 K", "program": "dft", "known_error": "In our tests of r²SCAN on nine mostly stiff crystals without moments, the gap's dE/d ln V was on average 1.0 eV from the measured one and its dE/dP 7 meV per GPa, though a soft crystal's error per GPa can be many times that."}, "notes": ["Its molecules, chains or layers are only weakly bound to one another, so the modulus, and any slope per GPa, is rough.", "The remaining notes are on the crystal's structure and ground state.", "The gap in r²SCAN+rVV10 is typically 20 to 30% too narrow, by our tests."], "caution": "Some of these results are doubtful; see the notes after them.", "structure": {"cell": {"a": 8.128, "b": 6.43, "c": 12.464, "beta": 122.48}, "sites": [["Lu", "4e", 0.0608, 0.1761, 0.1662], ["P", "4e", 0.2009, 0.2272, 0.4661], ["S", "4e", 0.0871, 0.7332, 0.5894], ["S", "4e", 0.2346, 0.5439, 0.8917], ["S", "4e", 0.2547, 0.0522, 0.8696], ["S", "4e", 0.3738, 0.2458, 0.6556]], "relaxed_in": "r²SCAN+rVV10", "starting_structure": "a measured one from the Crystallography Open Database"}, "values": {"gap_slope_with_pressure_meV_per_GPa": -36.5, "gap_slope_with_log_volume_eV": 0.81, "least_direct_gap_slope_with_log_volume_eV": 0.81, "hydrostatic_bulk_modulus_GPa": 22.2}, "ground_state": {"method": "r²SCAN+rVV10", "program": "dft", "energy_above_hull_meV_per_atom": 0, "band_gap_eV": 2.41, "magnetic_order": "none"}, "notes_on_the_results": {"notes": ["With 2% less and more volume (steps of 0.02 in ln V), and the shape and atoms relaxed, the pressure changes by +0.49 and −0.39 GPa, which is a bulk modulus of 22.2 GPa. Each 1% of volume changes a by 0.51%, b by 0.20% and c by 0.14%, and the angles too.", "The r²SCAN+rVV10 gap changes by −16 meV when squeezed and by +16 meV when stretched, so dE/d ln V is 0.81 eV and dE/dP is −36.5 meV per GPa.", "The gap stays direct, so the least direct gap has nearly the same slope.", "A slope of under 1 eV in the volume is within the method's error, so even its sign is unsure."]}, "run_times": {"this_property": ["r²SCAN+rVV10 relaxation in a fixed cell, 9 runs (24 atoms, 72 k-points): from 14 s (1 step) to 45 s (5 steps) on 16 vCPUs (AMD EPYC), summing to 4.8 min.", "r²SCAN+rVV10 single point with band energies, 3 runs (24 atoms, 18 k-points, bands at 38 k-points): 14 to 15 s each on 16 vCPUs (AMD EPYC), summing to 44 s.", "Together these used 89 vCPU-minutes."]}}